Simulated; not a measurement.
{"series": "A film of polar (Pca2₁) ZrO₂ (001), 8 cation planes thick, at the polar bulk's lattice, on Ti-ended TiN(111) and under a second electrode", "what_changes": "the top electrode", "about": "These values are gathered from the members' own records, and the series may have further members that aren't given here. A pair of members is compared in the methods that have both. The methods disagree on it if two put it in opposite orders, each by more than any stated margin, and it's otherwise too close to tell if one is within that margin. Signs are counted likewise. A percentage is null where the mean size is within the margin. Agreement between methods doesn't show that they're right.", "quantities": [{"quantity": "the electron barrier at the top electrode, with the polarisation pointing towards it, with HSE06's band edges, in eV", "methods_and_checks": ["Each is a shorted, periodic stack at 0 K, relaxed in r²SCAN+rVV10 in VASP from one domain, with interfaces that the learned potential PET-MAD proposed. The other methods are single points on that structure. The electrodes are strained onto the film, by amounts and in cells that can differ between members. An alloy is one ordered arrangement. A stack with an electrode of pure Fe, Co or Ni has collinear spin, and any other has no spin, even if it's magnetic. A barrier is the distance from the Fermi level to the film's band edge, extrapolated to its outermost cations along the straight line of the electrostatic potential at its middle's atoms, whose slope is the field. In a polar (001) fluorite that line is fitted with a tail from each face, which falls to 31% a plane, so its field is the one that the middle would have without the faces' distortions. The values with HSE06's edges are r²SCAN+rVV10's, moved by HSE06's shift of the edge in the film's bulk, so for one bulk their changes are r²SCAN+rVV10's own. These ideal interfaces miss our marks against measured ones, which are rough, oxidised and full of defects. Our 52 barriers with HSE06's edges are a mean of 0.6 eV (28%) off, counting three that we couldn't calculate as wholly wrong, and their changes between electrodes 0.47 eV (94%), with 71% of signs right. In GaN the Fermi level always came out too near the valence band, by up to 1.2 eV. In our own tests, HSE06 in the whole stack differed from its edges alone by a mean of 0.15 eV, and by up to 0.7 (25%). An electrode twice as thick moved two stacks' barriers by up to 0.07 eV (3%), and Quantum ESPRESSO matched VASP's PBEsol barriers to a mean of 0.01 eV (under 1%). Faces of nearly the same energy can have very different barriers, and the search can miss a lower one. Between HfO₂, Hf₀.₅Zr₀.₅O₂ and ZrO₂ on one electrode, beyond the usual shift between those films, 30% of the barriers differed by over 0.25 eV (14% of their mean), and the worst by 2.5 eV, which can reverse the change on switching. So such a difference may come from the face that was found, and not from the film or electrode."], "members": [{"member": "Mo(110)", "note": "Its cell has 80 Å², with an electrode strained by up to 3%. The film is reconstructed at the face that the polarisation points towards, which can move a barrier by several tenths of an eV. It has doubts on carriers that may spill into the film in r²SCAN+rVV10 and a barrier that electrons in the film probably pin.", "HSE06's edges on r²SCAN+rVV10's line-up": 1.92}, {"member": "Ti-ended TiN(111)", "note": "Its cell has 80 Å², with an electrode strained by up to 2%. The film is reconstructed at the face that the polarisation points towards, which can move a barrier by several tenths of an eV. It has doubts on spin, carriers that may spill into the film in r²SCAN+rVV10 and a barrier that electrons in the film probably pin.", "HSE06's edges on r²SCAN+rVV10's line-up": 0.67}, {"member": "W(110)", "note": "Its cell has 80 Å², with an electrode strained by up to 3%. The film is reconstructed at the face that the polarisation points towards, which can move a barrier by several tenths of an eV.", "HSE06's edges on r²SCAN+rVV10's line-up": 2.34}]}, {"quantity": "the electron barrier at the top electrode, with the polarisation pointing towards it, in eV", "methods_and_checks": ["Each is a shorted, periodic stack at 0 K, relaxed in r²SCAN+rVV10 in VASP from one domain, with interfaces that the learned potential PET-MAD proposed. The other methods are single points on that structure. The electrodes are strained onto the film, by amounts and in cells that can differ between members. An alloy is one ordered arrangement. A stack with an electrode of pure Fe, Co or Ni has collinear spin, and any other has no spin, even if it's magnetic. A barrier is the distance from the Fermi level to the film's band edge, extrapolated to its outermost cations along the straight line of the electrostatic potential at its middle's atoms, whose slope is the field. In a polar (001) fluorite that line is fitted with a tail from each face, which falls to 31% a plane, so its field is the one that the middle would have without the faces' distortions. These ideal interfaces miss our marks against measured ones, which are rough, oxidised and full of defects. Our 52 barriers with HSE06's edges are a mean of 0.6 eV (28%) off, counting three that we couldn't calculate as wholly wrong, and their changes between electrodes 0.47 eV (94%), with 71% of signs right. In GaN the Fermi level always came out too near the valence band, by up to 1.2 eV. In our own tests, HSE06 in the whole stack differed from its edges alone by a mean of 0.15 eV, and by up to 0.7 (25%). An electrode twice as thick moved two stacks' barriers by up to 0.07 eV (3%), and Quantum ESPRESSO matched VASP's PBEsol barriers to a mean of 0.01 eV (under 1%). Faces of nearly the same energy can have very different barriers, and the search can miss a lower one. Between HfO₂, Hf₀.₅Zr₀.₅O₂ and ZrO₂ on one electrode, beyond the usual shift between those films, 30% of the barriers differed by over 0.25 eV (14% of their mean), and the worst by 2.5 eV, which can reverse the change on switching. So such a difference may come from the face that was found, and not from the film or electrode."], "members": [{"member": "Mo(110)", "note": "Its cell has 80 Å², with an electrode strained by up to 3%. The film is reconstructed at the face that the polarisation points towards, which can move a barrier by several tenths of an eV. It has doubts on carriers that may spill into the film in r²SCAN+rVV10 and a barrier that electrons in the film probably pin.", "r²SCAN+rVV10": 1.51, "PBEsol": 1.29, "LDA": 1.24, "RPBE": 1.35, "TASK": 1.79}, {"member": "Ti-ended TiN(111)", "note": "Its cell has 80 Å², with an electrode strained by up to 2%. The film is reconstructed at the face that the polarisation points towards, which can move a barrier by several tenths of an eV. It has doubts on spin, carriers that may spill into the film in r²SCAN+rVV10 and a barrier that electrons in the film probably pin.", "r²SCAN+rVV10": 0.26, "PBEsol": 0.26, "LDA": 0.26, "RPBE": 0.23, "TASK": 0.19}, {"member": "W(110)", "note": "Its cell has 80 Å², with an electrode strained by up to 3%. The film is reconstructed at the face that the polarisation points towards, which can move a barrier by several tenths of an eV.", "r²SCAN+rVV10": 1.93, "PBEsol": 1.65, "LDA": 1.61, "RPBE": 1.72, "TASK": 2.26}], "agreement": {"margin": 0.05, "all methods": {"on_each_member's_sign": {"agree": 3, "disagree": 0}, "on_each_pair's_order": {"agree": 3, "disagree": 0}}, "PBEsol against r²SCAN+rVV10": {"on_each_member's_sign": {"agree": 3, "disagree": 0}, "on_each_pair's_order": {"agree": 3, "disagree": 0}, "mean_difference": -0.167, "mean_absolute_difference_as_percent_of_the_mean_size": 13.5, "mean_absolute_difference_in_changes_between_members_as_percent_of_their_mean_size": 16.8}, "LDA against r²SCAN+rVV10": {"on_each_member's_sign": {"agree": 3, "disagree": 0}, "on_each_pair's_order": {"agree": 3, "disagree": 0}, "mean_difference": -0.197, "mean_absolute_difference_as_percent_of_the_mean_size": 15.9, "mean_absolute_difference_in_changes_between_members_as_percent_of_their_mean_size": 19.2}, "RPBE against r²SCAN+rVV10": {"on_each_member's_sign": {"agree": 3, "disagree": 0}, "on_each_pair's_order": {"agree": 3, "disagree": 0}, "mean_difference": -0.133, "mean_absolute_difference_as_percent_of_the_mean_size": 10.8, "mean_absolute_difference_in_changes_between_members_as_percent_of_their_mean_size": 10.8}, "TASK against r²SCAN+rVV10": {"on_each_member's_sign": {"agree": 3, "disagree": 0}, "on_each_pair's_order": {"agree": 3, "disagree": 0}, "mean_difference": 0.18, "mean_absolute_difference_as_percent_of_the_mean_size": 18.4, "mean_absolute_difference_in_changes_between_members_as_percent_of_their_mean_size": 24.0}}}, {"quantity": "the electron barrier at the top electrode, with the polarisation pointing away from it, with HSE06's band edges, in eV", "methods_and_checks": ["Each is a shorted, periodic stack at 0 K, relaxed in r²SCAN+rVV10 in VASP from one domain, with interfaces that the learned potential PET-MAD proposed. The other methods are single points on that structure. The electrodes are strained onto the film, by amounts and in cells that can differ between members. An alloy is one ordered arrangement. A stack with an electrode of pure Fe, Co or Ni has collinear spin, and any other has no spin, even if it's magnetic. A barrier is the distance from the Fermi level to the film's band edge, extrapolated to its outermost cations along the straight line of the electrostatic potential at its middle's atoms, whose slope is the field. In a polar (001) fluorite that line is fitted with a tail from each face, which falls to 31% a plane, so its field is the one that the middle would have without the faces' distortions. The values with HSE06's edges are r²SCAN+rVV10's, moved by HSE06's shift of the edge in the film's bulk, so for one bulk their changes are r²SCAN+rVV10's own. These ideal interfaces miss our marks against measured ones, which are rough, oxidised and full of defects. Our 52 barriers with HSE06's edges are a mean of 0.6 eV (28%) off, counting three that we couldn't calculate as wholly wrong, and their changes between electrodes 0.47 eV (94%), with 71% of signs right. In GaN the Fermi level always came out too near the valence band, by up to 1.2 eV. In our own tests, HSE06 in the whole stack differed from its edges alone by a mean of 0.15 eV, and by up to 0.7 (25%). An electrode twice as thick moved two stacks' barriers by up to 0.07 eV (3%), and Quantum ESPRESSO matched VASP's PBEsol barriers to a mean of 0.01 eV (under 1%). Faces of nearly the same energy can have very different barriers, and the search can miss a lower one. Between HfO₂, Hf₀.₅Zr₀.₅O₂ and ZrO₂ on one electrode, beyond the usual shift between those films, 30% of the barriers differed by over 0.25 eV (14% of their mean), and the worst by 2.5 eV, which can reverse the change on switching. So such a difference may come from the face that was found, and not from the film or electrode."], "members": [{"member": "Mo(110)", "note": "Its cell has 80 Å², with an electrode strained by up to 3%. The film is reconstructed at the face that the polarisation points towards, which can move a barrier by several tenths of an eV. It has doubts on carriers that may spill into the film in r²SCAN+rVV10 and a barrier that electrons in the film probably pin.", "HSE06's edges on r²SCAN+rVV10's line-up": 1.75}, {"member": "Ti-ended TiN(111)", "note": "Its cell has 80 Å², with an electrode strained by up to 2%. The film is reconstructed at the face that the polarisation points towards, which can move a barrier by several tenths of an eV. It has doubts on spin, carriers that may spill into the film in r²SCAN+rVV10 and a barrier that electrons in the film probably pin.", "HSE06's edges on r²SCAN+rVV10's line-up": 1.24}, {"member": "W(110)", "note": "Its cell has 80 Å², with an electrode strained by up to 3%. The film is reconstructed at the face that the polarisation points towards, which can move a barrier by several tenths of an eV.", "HSE06's edges on r²SCAN+rVV10's line-up": 1.85}]}, {"quantity": "the electron barrier at the top electrode, with the polarisation pointing away from it, in eV", "methods_and_checks": ["Each is a shorted, periodic stack at 0 K, relaxed in r²SCAN+rVV10 in VASP from one domain, with interfaces that the learned potential PET-MAD proposed. The other methods are single points on that structure. The electrodes are strained onto the film, by amounts and in cells that can differ between members. An alloy is one ordered arrangement. A stack with an electrode of pure Fe, Co or Ni has collinear spin, and any other has no spin, even if it's magnetic. A barrier is the distance from the Fermi level to the film's band edge, extrapolated to its outermost cations along the straight line of the electrostatic potential at its middle's atoms, whose slope is the field. In a polar (001) fluorite that line is fitted with a tail from each face, which falls to 31% a plane, so its field is the one that the middle would have without the faces' distortions. These ideal interfaces miss our marks against measured ones, which are rough, oxidised and full of defects. Our 52 barriers with HSE06's edges are a mean of 0.6 eV (28%) off, counting three that we couldn't calculate as wholly wrong, and their changes between electrodes 0.47 eV (94%), with 71% of signs right. In GaN the Fermi level always came out too near the valence band, by up to 1.2 eV. In our own tests, HSE06 in the whole stack differed from its edges alone by a mean of 0.15 eV, and by up to 0.7 (25%). An electrode twice as thick moved two stacks' barriers by up to 0.07 eV (3%), and Quantum ESPRESSO matched VASP's PBEsol barriers to a mean of 0.01 eV (under 1%). Faces of nearly the same energy can have very different barriers, and the search can miss a lower one. Between HfO₂, Hf₀.₅Zr₀.₅O₂ and ZrO₂ on one electrode, beyond the usual shift between those films, 30% of the barriers differed by over 0.25 eV (14% of their mean), and the worst by 2.5 eV, which can reverse the change on switching. So such a difference may come from the face that was found, and not from the film or electrode."], "members": [{"member": "Mo(110)", "note": "Its cell has 80 Å², with an electrode strained by up to 3%. The film is reconstructed at the face that the polarisation points towards, which can move a barrier by several tenths of an eV. It has doubts on carriers that may spill into the film in r²SCAN+rVV10 and a barrier that electrons in the film probably pin.", "r²SCAN+rVV10": 1.34, "PBEsol": 1.12, "LDA": 1.09, "RPBE": 1.17, "TASK": 1.59}, {"member": "Ti-ended TiN(111)", "note": "Its cell has 80 Å², with an electrode strained by up to 2%. The film is reconstructed at the face that the polarisation points towards, which can move a barrier by several tenths of an eV. It has doubts on spin, carriers that may spill into the film in r²SCAN+rVV10 and a barrier that electrons in the film probably pin.", "r²SCAN+rVV10": 0.83, "PBEsol": 0.7, "LDA": 0.68, "RPBE": 0.72, "TASK": 0.99}, {"member": "W(110)", "note": "Its cell has 80 Å², with an electrode strained by up to 3%. The film is reconstructed at the face that the polarisation points towards, which can move a barrier by several tenths of an eV.", "r²SCAN+rVV10": 1.44, "PBEsol": 1.22, "LDA": 1.18, "RPBE": 1.26, "TASK": 1.72}], "agreement": {"margin": 0.05, "all methods": {"on_each_member's_sign": {"agree": 3, "disagree": 0}, "on_each_pair's_order": {"agree": 3, "disagree": 0}}, "PBEsol against r²SCAN+rVV10": {"on_each_member's_sign": {"agree": 3, "disagree": 0}, "on_each_pair's_order": {"agree": 3, "disagree": 0}, "mean_difference": -0.19, "mean_absolute_difference_as_percent_of_the_mean_size": 15.8, "mean_absolute_difference_in_changes_between_members_as_percent_of_their_mean_size": 14.8}, "LDA against r²SCAN+rVV10": {"on_each_member's_sign": {"agree": 3, "disagree": 0}, "on_each_pair's_order": {"agree": 3, "disagree": 0}, "mean_difference": -0.22, "mean_absolute_difference_as_percent_of_the_mean_size": 18.3, "mean_absolute_difference_in_changes_between_members_as_percent_of_their_mean_size": 18.0}, "RPBE against r²SCAN+rVV10": {"on_each_member's_sign": {"agree": 3, "disagree": 0}, "on_each_pair's_order": {"agree": 3, "disagree": 0}, "mean_difference": -0.153, "mean_absolute_difference_as_percent_of_the_mean_size": 12.7, "mean_absolute_difference_in_changes_between_members_as_percent_of_their_mean_size": 11.5}, "TASK against r²SCAN+rVV10": {"on_each_member's_sign": {"agree": 3, "disagree": 0}, "on_each_pair's_order": {"agree": 3, "disagree": 0}, "mean_difference": 0.23, "mean_absolute_difference_as_percent_of_the_mean_size": 19.1, "mean_absolute_difference_in_changes_between_members_as_percent_of_their_mean_size": 19.7}}}, {"quantity": "the upward polarisation in the film's middle, as a share of the bulk's at the same strain, after relaxing from the upward state", "methods_and_checks": ["Each is a shorted, periodic stack at 0 K, relaxed in r²SCAN+rVV10 in VASP from one domain, with interfaces that the learned potential PET-MAD proposed. The other methods are single points on that structure. The electrodes are strained onto the film, by amounts and in cells that can differ between members. An alloy is one ordered arrangement. A stack with an electrode of pure Fe, Co or Ni has collinear spin, and any other has no spin, even if it's magnetic. The barriers' changes on switching also miss our mark. Eight are a mean of 0.7 eV (130%) from measured ones, which is worse than guessing no change. SrRuO₃'s screening length on BaTiO₃ is 2.1 and 3.4 times two measured ones. An electrode twice as thick moved two stacks' changes by 0.05 eV (14 and 10%). Faces of nearly the same energy can have very different barriers, and the search can miss a lower one. Between HfO₂, Hf₀.₅Zr₀.₅O₂ and ZrO₂ on one electrode, beyond the usual shift between those films, 30% of the barriers differed by over 0.25 eV (14% of their mean), and the worst by 2.5 eV, which can reverse the change on switching. So such a difference may come from the face that was found, and not from the film or electrode."], "members": [{"member": "Mo(110)", "note": "Its cell has 80 Å², with an electrode strained by up to 3%. The film is reconstructed at the face that the polarisation points towards, which can move a barrier by several tenths of an eV. It has doubts on carriers that may spill into the film in r²SCAN+rVV10 and a barrier that electrons in the film probably pin.", "r²SCAN+rVV10": 1.09}, {"member": "Ti-ended TiN(111)", "note": "Its cell has 80 Å², with an electrode strained by up to 2%. The film is reconstructed at the face that the polarisation points towards, which can move a barrier by several tenths of an eV. It has doubts on spin, carriers that may spill into the film in r²SCAN+rVV10 and a barrier that electrons in the film probably pin.", "r²SCAN+rVV10": 0.85}, {"member": "W(110)", "note": "Its cell has 80 Å², with an electrode strained by up to 3%. The film is reconstructed at the face that the polarisation points towards, which can move a barrier by several tenths of an eV.", "r²SCAN+rVV10": 1.17}]}, {"quantity": "the downward polarisation in the film's middle, as a share of the bulk's at the same strain, after relaxing from the downward state", "methods_and_checks": ["Each is a shorted, periodic stack at 0 K, relaxed in r²SCAN+rVV10 in VASP from one domain, with interfaces that the learned potential PET-MAD proposed. The other methods are single points on that structure. The electrodes are strained onto the film, by amounts and in cells that can differ between members. An alloy is one ordered arrangement. A stack with an electrode of pure Fe, Co or Ni has collinear spin, and any other has no spin, even if it's magnetic. The barriers' changes on switching also miss our mark. Eight are a mean of 0.7 eV (130%) from measured ones, which is worse than guessing no change. SrRuO₃'s screening length on BaTiO₃ is 2.1 and 3.4 times two measured ones. An electrode twice as thick moved two stacks' changes by 0.05 eV (14 and 10%). Faces of nearly the same energy can have very different barriers, and the search can miss a lower one. Between HfO₂, Hf₀.₅Zr₀.₅O₂ and ZrO₂ on one electrode, beyond the usual shift between those films, 30% of the barriers differed by over 0.25 eV (14% of their mean), and the worst by 2.5 eV, which can reverse the change on switching. So such a difference may come from the face that was found, and not from the film or electrode."], "members": [{"member": "Mo(110)", "note": "Its cell has 80 Å², with an electrode strained by up to 3%. The film is reconstructed at the face that the polarisation points towards, which can move a barrier by several tenths of an eV. It has doubts on carriers that may spill into the film in r²SCAN+rVV10 and a barrier that electrons in the film probably pin.", "r²SCAN+rVV10": 0.74}, {"member": "W(110)", "note": "Its cell has 80 Å², with an electrode strained by up to 3%. The film is reconstructed at the face that the polarisation points towards, which can move a barrier by several tenths of an eV.", "r²SCAN+rVV10": 0.78}]}, {"quantity": "the top electrode's electron barrier with the polarisation pointing away from it, less that with it pointing towards it, in eV", "methods_and_checks": ["Each is a shorted, periodic stack at 0 K, relaxed in r²SCAN+rVV10 in VASP from one domain, with interfaces that the learned potential PET-MAD proposed. The other methods are single points on that structure. The electrodes are strained onto the film, by amounts and in cells that can differ between members. An alloy is one ordered arrangement. A stack with an electrode of pure Fe, Co or Ni has collinear spin, and any other has no spin, even if it's magnetic. A barrier is the distance from the Fermi level to the film's band edge, extrapolated to its outermost cations along the straight line of the electrostatic potential at its middle's atoms, whose slope is the field. In a polar (001) fluorite that line is fitted with a tail from each face, which falls to 31% a plane, so its field is the one that the middle would have without the faces' distortions. A cubic electrode on a perovskite starts from one registry in both polarities, and otherwise each polarity has its own lowest interfaces. A change in their bonding can outweigh the imperfect screening, and reverse the sign. The barriers' changes on switching also miss our mark. Eight are a mean of 0.7 eV (130%) from measured ones, which is worse than guessing no change. SrRuO₃'s screening length on BaTiO₃ is 2.1 and 3.4 times two measured ones. An electrode twice as thick moved two stacks' changes by 0.05 eV (14 and 10%). Faces of nearly the same energy can have very different barriers, and the search can miss a lower one. Between HfO₂, Hf₀.₅Zr₀.₅O₂ and ZrO₂ on one electrode, beyond the usual shift between those films, 30% of the barriers differed by over 0.25 eV (14% of their mean), and the worst by 2.5 eV, which can reverse the change on switching. So such a difference may come from the face that was found, and not from the film or electrode."], "members": [{"member": "Mo(110)", "note": "Its cell has 80 Å², with an electrode strained by up to 3%. The film is reconstructed at the face that the polarisation points towards, which can move a barrier by several tenths of an eV. It has doubts on carriers that may spill into the film in r²SCAN+rVV10 and a barrier that electrons in the film probably pin.", "r²SCAN+rVV10": -0.17, "PBEsol": -0.17, "LDA": -0.16, "RPBE": -0.17, "TASK": -0.2}, {"member": "Ti-ended TiN(111)", "note": "Its cell has 80 Å², with an electrode strained by up to 2%. The film is reconstructed at the face that the polarisation points towards, which can move a barrier by several tenths of an eV. It has doubts on spin, carriers that may spill into the film in r²SCAN+rVV10 and a barrier that electrons in the film probably pin.", "r²SCAN+rVV10": 0.58, "PBEsol": 0.44, "LDA": 0.42, "RPBE": 0.49, "TASK": 0.8}, {"member": "W(110)", "note": "Its cell has 80 Å², with an electrode strained by up to 3%. The film is reconstructed at the face that the polarisation points towards, which can move a barrier by several tenths of an eV.", "r²SCAN+rVV10": -0.48, "PBEsol": -0.44, "LDA": -0.43, "RPBE": -0.45, "TASK": -0.55}], "agreement": {"margin": 0.05, "all methods": {"on_each_member's_sign": {"agree": 3, "disagree": 0}, "on_each_pair's_order": {"agree": 3, "disagree": 0}}, "PBEsol against r²SCAN+rVV10": {"on_each_member's_sign": {"agree": 3, "disagree": 0}, "on_each_pair's_order": {"agree": 3, "disagree": 0}, "mean_difference": -0.0333, "mean_absolute_difference_as_percent_of_the_mean_size": 14.6, "mean_absolute_difference_in_changes_between_members_as_percent_of_their_mean_size": 17.0}, "LDA against r²SCAN+rVV10": {"on_each_member's_sign": {"agree": 3, "disagree": 0}, "on_each_pair's_order": {"agree": 3, "disagree": 0}, "mean_difference": -0.0333, "mean_absolute_difference_as_percent_of_the_mean_size": 17.9, "mean_absolute_difference_in_changes_between_members_as_percent_of_their_mean_size": 19.8}, "RPBE against r²SCAN+rVV10": {"on_each_member's_sign": {"agree": 3, "disagree": 0}, "on_each_pair's_order": {"agree": 3, "disagree": 0}, "mean_difference": -0.02, "mean_absolute_difference_as_percent_of_the_mean_size": 9.8, "mean_absolute_difference_in_changes_between_members_as_percent_of_their_mean_size": 11.3}, "TASK against r²SCAN+rVV10": {"on_each_member's_sign": {"agree": 3, "disagree": 0}, "on_each_pair's_order": {"agree": 3, "disagree": 0}, "mean_difference": 0.04, "mean_absolute_difference_as_percent_of_the_mean_size": 26.0, "mean_absolute_difference_in_changes_between_members_as_percent_of_their_mean_size": 27.4}}}, {"quantity": "the top electrode's effective screening length, in Å", "methods_and_checks": ["Each is a shorted, periodic stack at 0 K, relaxed in r²SCAN+rVV10 in VASP from one domain, with interfaces that the learned potential PET-MAD proposed. The other methods are single points on that structure. The electrodes are strained onto the film, by amounts and in cells that can differ between members. An alloy is one ordered arrangement. A stack with an electrode of pure Fe, Co or Ni has collinear spin, and any other has no spin, even if it's magnetic. A barrier is the distance from the Fermi level to the film's band edge, extrapolated to its outermost cations along the straight line of the electrostatic potential at its middle's atoms, whose slope is the field. In a polar (001) fluorite that line is fitted with a tail from each face, which falls to 31% a plane, so its field is the one that the middle would have without the faces' distortions. The effective screening length is ε₀ times the barrier's change on switching, over the displacement field's. A cubic electrode on a perovskite starts from one registry in both polarities, and otherwise each polarity has its own lowest interfaces. A change in their bonding can outweigh the imperfect screening, and reverse the sign. The barriers' changes on switching also miss our mark. Eight are a mean of 0.7 eV (130%) from measured ones, which is worse than guessing no change. SrRuO₃'s screening length on BaTiO₃ is 2.1 and 3.4 times two measured ones. An electrode twice as thick moved two stacks' changes by 0.05 eV (14 and 10%). Faces of nearly the same energy can have very different barriers, and the search can miss a lower one. Between HfO₂, Hf₀.₅Zr₀.₅O₂ and ZrO₂ on one electrode, beyond the usual shift between those films, 30% of the barriers differed by over 0.25 eV (14% of their mean), and the worst by 2.5 eV, which can reverse the change on switching. So such a difference may come from the face that was found, and not from the film or electrode."], "members": [{"member": "Mo(110)", "note": "Its cell has 80 Å², with an electrode strained by up to 3%. The film is reconstructed at the face that the polarisation points towards, which can move a barrier by several tenths of an eV. It has doubts on carriers that may spill into the film in r²SCAN+rVV10 and a barrier that electrons in the film probably pin.", "r²SCAN+rVV10": -0.015}, {"member": "Ti-ended TiN(111)", "note": "Its cell has 80 Å², with an electrode strained by up to 2%. The film is reconstructed at the face that the polarisation points towards, which can move a barrier by several tenths of an eV. It has doubts on spin, carriers that may spill into the film in r²SCAN+rVV10 and a barrier that electrons in the film probably pin.", "r²SCAN+rVV10": 0.057}, {"member": "W(110)", "note": "Its cell has 80 Å², with an electrode strained by up to 3%. The film is reconstructed at the face that the polarisation points towards, which can move a barrier by several tenths of an eV.", "r²SCAN+rVV10": -0.04}]}, {"quantity": "the built-in voltage, as the top's electron barrier less the bottom's at no displacement field, in V", "methods_and_checks": ["Each is a shorted, periodic stack at 0 K, relaxed in r²SCAN+rVV10 in VASP from one domain, with interfaces that the learned potential PET-MAD proposed. The other methods are single points on that structure. The electrodes are strained onto the film, by amounts and in cells that can differ between members. An alloy is one ordered arrangement. A stack with an electrode of pure Fe, Co or Ni has collinear spin, and any other has no spin, even if it's magnetic. A barrier is the distance from the Fermi level to the film's band edge, extrapolated to its outermost cations along the straight line of the electrostatic potential at its middle's atoms, whose slope is the field. In a polar (001) fluorite that line is fitted with a tail from each face, which falls to 31% a plane, so its field is the one that the middle would have without the faces' distortions. The four built-in voltages that we checked against measurements were a mean of 1.3 V (about 190%) off, and two had the wrong sign. Faces of nearly the same energy can have very different barriers, and the search can miss a lower one. Between HfO₂, Hf₀.₅Zr₀.₅O₂ and ZrO₂ on one electrode, beyond the usual shift between those films, 30% of the barriers differed by over 0.25 eV (14% of their mean), and the worst by 2.5 eV, which can reverse the change on switching. So such a difference may come from the face that was found, and not from the film or electrode."], "members": [{"member": "Mo(110)", "note": "Its cell has 80 Å², with an electrode strained by up to 3%. The film is reconstructed at the face that the polarisation points towards, which can move a barrier by several tenths of an eV. It has doubts on carriers that may spill into the film in r²SCAN+rVV10 and a barrier that electrons in the film probably pin.", "r²SCAN+rVV10": 0.93, "PBEsol": 0.78, "LDA": 0.75, "RPBE": 0.83, "TASK": 1.12}, {"member": "W(110)", "note": "Its cell has 80 Å², with an electrode strained by up to 3%. The film is reconstructed at the face that the polarisation points towards, which can move a barrier by several tenths of an eV.", "r²SCAN+rVV10": 0.95, "PBEsol": 0.8, "LDA": 0.77, "RPBE": 0.83, "TASK": 1.12}], "agreement": {"margin": 0.05, "all methods": {"on_each_member's_sign": {"agree": 2, "disagree": 0}, "on_each_pair's_order": {"agree": 0, "disagree": 0, "too_close_to_tell": 1}}, "PBEsol against r²SCAN+rVV10": {"on_each_member's_sign": {"agree": 2, "disagree": 0}, "on_each_pair's_order": {"agree": 0, "disagree": 0, "too_close_to_tell": 1}, "mean_difference": -0.15, "mean_absolute_difference_as_percent_of_the_mean_size": 16.0, "mean_absolute_difference_in_changes_between_members_as_percent_of_their_mean_size": null}, "LDA against r²SCAN+rVV10": {"on_each_member's_sign": {"agree": 2, "disagree": 0}, "on_each_pair's_order": {"agree": 0, "disagree": 0, "too_close_to_tell": 1}, "mean_difference": -0.18, "mean_absolute_difference_as_percent_of_the_mean_size": 19.1, "mean_absolute_difference_in_changes_between_members_as_percent_of_their_mean_size": null}, "RPBE against r²SCAN+rVV10": {"on_each_member's_sign": {"agree": 2, "disagree": 0}, "on_each_pair's_order": {"agree": 0, "disagree": 0, "too_close_to_tell": 1}, "mean_difference": -0.11, "mean_absolute_difference_as_percent_of_the_mean_size": 11.7, "mean_absolute_difference_in_changes_between_members_as_percent_of_their_mean_size": null}, "TASK against r²SCAN+rVV10": {"on_each_member's_sign": {"agree": 2, "disagree": 0}, "on_each_pair's_order": {"agree": 0, "disagree": 0, "too_close_to_tell": 1}, "mean_difference": 0.18, "mean_absolute_difference_as_percent_of_the_mean_size": 19.1, "mean_absolute_difference_in_changes_between_members_as_percent_of_their_mean_size": null}}}, {"quantity": "the energy polarised upwards less downwards, in J/m²", "methods_and_checks": ["Each is a shorted, periodic stack at 0 K, relaxed in r²SCAN+rVV10 in VASP from one domain, with interfaces that the learned potential PET-MAD proposed. The other methods are single points on that structure. The electrodes are strained onto the film, by amounts and in cells that can differ between members. An alloy is one ordered arrangement. A stack with an electrode of pure Fe, Co or Ni has collinear spin, and any other has no spin, even if it's magnetic. These energies have no measured values to be checked against. Faces of nearly the same energy can have very different barriers, and the search can miss a lower one. Between HfO₂, Hf₀.₅Zr₀.₅O₂ and ZrO₂ on one electrode, beyond the usual shift between those films, 30% of the barriers differed by over 0.25 eV (14% of their mean), and the worst by 2.5 eV, which can reverse the change on switching. So such a difference may come from the face that was found, and not from the film or electrode."], "members": [{"member": "Mo(110)", "note": "Its cell has 80 Å², with an electrode strained by up to 3%. The film is reconstructed at the face that the polarisation points towards, which can move a barrier by several tenths of an eV. It has doubts on carriers that may spill into the film in r²SCAN+rVV10 and a barrier that electrons in the film probably pin.", "r²SCAN+rVV10": -0.67, "PBEsol": -0.54, "LDA": -0.46, "RPBE": -0.69}, {"member": "W(110)", "note": "Its cell has 80 Å², with an electrode strained by up to 3%. The film is reconstructed at the face that the polarisation points towards, which can move a barrier by several tenths of an eV.", "r²SCAN+rVV10": -0.76, "PBEsol": -0.62, "LDA": -0.56, "RPBE": -0.74}], "agreement": {"margin": 0.03, "all methods": {"on_each_member's_sign": {"agree": 2, "disagree": 0}, "on_each_pair's_order": {"agree": 1, "disagree": 0}}, "PBEsol against r²SCAN+rVV10": {"on_each_member's_sign": {"agree": 2, "disagree": 0}, "on_each_pair's_order": {"agree": 1, "disagree": 0}, "mean_difference": 0.135, "mean_absolute_difference_as_percent_of_the_mean_size": 18.9, "mean_absolute_difference_in_changes_between_members_as_percent_of_their_mean_size": 11.1}, "LDA against r²SCAN+rVV10": {"on_each_member's_sign": {"agree": 2, "disagree": 0}, "on_each_pair's_order": {"agree": 1, "disagree": 0}, "mean_difference": 0.205, "mean_absolute_difference_as_percent_of_the_mean_size": 28.7, "mean_absolute_difference_in_changes_between_members_as_percent_of_their_mean_size": 11.1}, "RPBE against r²SCAN+rVV10": {"on_each_member's_sign": {"agree": 2, "disagree": 0}, "on_each_pair's_order": {"agree": 1, "disagree": 0}, "mean_difference": 0.0, "mean_absolute_difference_as_percent_of_the_mean_size": 2.8, "mean_absolute_difference_in_changes_between_members_as_percent_of_their_mean_size": 44.4}}}]}